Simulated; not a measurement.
{"formula": "LaMgAg", "space_group": "P-62m", "property": "surface energy and work function", "of": {"face": "(1 1 -2 1)", "terminations": ["Mg, with Ag at 0.08 Å beneath it as cut", "2 Ag, with 2 La at 0.24 Å beneath it as cut"]}, "method": {"name": "r²SCAN on a slab", "program": "dft", "known_error": "In our r²SCAN tests, work functions were 0.2 eV too low on average and up to 0.7 (37 faces of 16 crystals), and five elements' mean surface energies within 21% of measurement; compounds' are untested."}, "notes": ["The surface stress is rough: in our test on one face of a metal, it went from 0.8 to 1.9 N/m with the mesh and the thickness.", "The cut breaks 11.1 La–Mg (3.50 to 3.60 Å), 8.6 La–Ag (3.22 to 3.33 Å), 6.2 Mg–Ag (2.86 to 3.12 Å) and 2.5 Mg–Mg (3.25 Å) bonds per nm², for the two new faces together.", "The slab's two sides differ, so its energy and stress are their means, and any pair of numbers is in the order of the terminations.", "The slab is bare and stoichiometric. A learned potential (PET-OMat) chose its cut and starting positions, from which r²SCAN relaxed it, with its middle held. A reconstruction may have been missed, and no other thickness was tried."], "structure": {"cell": {"a": 7.976, "c": 4.301}, "sites": [["La", "3f", 0.4176, 0, 0], ["Mg", "3g", 0.7645, 0, 0.5], ["Ag", "1a", 0, 0, 0], ["Ag", "2d", "1/3", "2/3", 0.5]], "relaxed_in": "r²SCAN", "starting_structure": "a calculated one from the Materials Project", "slab": {"atoms": 36, "thickness_A": 11.7, "surface_cell": {"a": 9.06, "b": 9.06, "gamma": 99.3}}}, "values": {"mean_surface_energy_J_per_m2": 0.86, "work_function_eV": [3.48, 3.14], "mean_tensile_surface_stress_averaged_over_directions_N_per_m": 0.4, "outer_atoms_move_out_from_slab_middle_A": [{"Mg": -0.16}, {"Ag": -0.19}]}, "ground_state": {"method": "r²SCAN", "program": "dft", "energy_above_hull_meV_per_atom": 0, "magnetic_order": "none"}, "notes_on_the_results": {"notes": ["Another cut of this face gives 0.91 J/m², as the mean of its two sides."]}, "run_times": {"this_property": ["The learned potential PET-OMat, first guess at the structure, which DFT may not use (9 atoms): 12 s on 4 vCPUs (AMD EPYC).", "The learned potential PET-OMat, screening and relaxations of candidate slabs, 3 runs (at most 112 atoms): from 23 s (1 face) to 2.9 min (10 faces) on 16 vCPUs, summing to 3.8 min.", "r²SCAN relaxation in a fixed cell, 4 runs (cell with vacuum): from 40 s (18 atoms, 45 k-points, 4 steps) to 4.3 min (72 atoms, 8 k-points, 4 steps) on 16 vCPUs (AMD EPYC), summing to 7.0 min.", "r²SCAN single point, 5 runs: from 36 s (27 atoms, 49 k-points, cell with vacuum) to 6.6 min (72 atoms, 18 k-points, cell with vacuum) on 16 vCPUs (AMD EPYC), summing to 12 min.", "r²SCAN single point, 3 runs (9 atoms): from 1.9 min (784 k-points) to 4.9 min (828 k-points) on 4 vCPUs (AMD EPYC), summing to 8.7 min.", "Together these used 6.7 vCPU-hours.", "These runs were for 4 cuts of its faces together."]}}